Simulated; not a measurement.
{"formula": "C8H14N4O6P2", "space_group": "P-1", "property": "band gap", "method": {"name": "HSE06, without phonons or spin–orbit coupling, but for the values that name the coupling", "program": "dft", "known_error": "In our tests on crystals of molecules or rare-gas atoms, HSE06's gap was 2 to 4.6 eV narrower than our G₀W₀'s and 3.8 narrower than one measured band gap, though 0.3 above one edge of absorption."}, "notes": ["Coordinates of k are in the reciprocal axes of the conventional cell."], "values": {"band_gap_eV": 4.05, "gap_type": "direct", "valence_top_at": "zone-boundary point k = (0.5, 0, −0.5)", "conduction_bottom_at": "zone-boundary point k = (0.5, 0, −0.5)", "least_direct_gap_eV": 4.05, "band_gap_with_spin_orbit_eV": 4.05}, "structure": {"cell": {"a": 5.362, "b": 9.196, "c": 12.775, "alpha": 94.97, "beta": 97.03, "gamma": 98.75}, "sites": [["C", "2i", 0.0273, 0.2872, 0.2966], ["C", "2i", 0.0232, 0.7512, 0.5189], ["C", "2i", 0.0829, 0.6848, 0.6117], ["C", "2i", 0.1573, 0.1542, 0.4881], ["C", "2i", 0.2017, 0.1912, 0.3035], ["C", "2i", 0.2437, 0.0892, 0.8177], ["C", "2i", 0.2652, 0.1262, 0.3973], ["C", "2i", 0.3602, 0.2423, 0.8742], ["H", "2i", 0.0197, 0.6615, 0.7748], ["H", "2i", 0.0184, 0.3185, 0.8299], ["H", "2i", 0.0375, 0.2643, 0.9491], ["H", "2i", 0.1265, 0.0252, 0.8673], ["H", "2i", 0.1225, 0.1002, 0.7446], ["H", "2i", 0.1914, 0.7171, 0.3691], ["H", "2i", 0.2103, 0.1081, 0.5611], ["H", "2i", 0.207, 0.4308, 0.9291], ["H", "2i", 0.2927, 0.1657, 0.2345], ["H", "2i", 0.3016, 0.0255, 0.0432], ["H", "2i", 0.3174, 0.5119, 0.6336], ["H", "2i", 0.4048, 0.0522, 0.3974], ["H", "2i", 0.3941, 0.0283, 0.7983], ["H", "2i", 0.4204, 0.4459, 0.1166], ["P", "2i", 0.4519, 0.7737, -0.0026], ["P", "2i", 0.4654, 0.6511, 0.2185], ["O", "2i", 0.239, 0.8568, 0.0192], ["O", "2i", 0.2763, 0.7402, 0.2595], ["O", "2i", 0.3049, 0.509, 0.1499], ["O", "2i", 0.3471, 0.1369, 0.0631], ["O", "2i", 0.3287, 0.3861, 0.7023], ["O", "2i", 0.3758, 0.6225, 0.9367], ["N", "2i", 0.145, 0.3215, 0.8987], ["N", "2i", 0.1664, 0.696, 0.4485], ["N", "2i", 0.2512, 0.5941, 0.5868], ["N", "2i", 0.2999, 0.6014, 0.4894]], "relaxed_in": "r²SCAN+rVV10", "starting_structure": "a measured one from the Crystallography Open Database"}, "ground_state": {"method": "r²SCAN+rVV10", "program": "dft", "energy_above_hull_meV_per_atom": 205, "band_gap_eV": 3.26, "magnetic_order": "none"}, "notes_on_the_results": {"notes": ["The valence bands are as high at the zone-boundary point k = (0.5, −0.5, 0), to within 0.01 eV.", "Spin–orbit coupling doesn't change the gap in r²SCAN on this structure, and so is taken not to change HSE06's."]}, "run_times": {"this_property": ["HSE06 single point with band energies (68 atoms, 12 k-points, bands at 4 k-points): 63 s on 32 vCPUs (Intel Xeon).", "r²SCAN single point, 2 runs (68 atoms): 8 s (20 k-points) and 21 s (80 k-points) on 16 vCPUs (AMD EPYC).", "r²SCAN single point with band energies, 3 runs (68 atoms, 20 k-points): from 15 s (bands at 30 k-points) to 27 s (bands at 82 k-points) on 16 vCPUs (AMD EPYC), summing to 67 s.", "r²SCAN+SOC single point with band energies (68 atoms, 20 k-points, with a search for the band edges over many further k-points): 71 s on 16 vCPUs (Intel Xeon).", "Together these used 78 vCPU-minutes.", "Of these, the runs added for a study of the band edges with spin–orbit coupling (methods run: r²SCAN, r²SCAN+SOC) used 45 vCPU-minutes.", "A calculation may also rest on runs that weren't added for it."]}}